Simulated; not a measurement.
{"formula": "V2Rh3Pt3", "space_group": "Pmmm", "property": "orbital make-up of the electronic states", "method": {"name": "r²SCAN, with Löwdin's projections of the states", "program": "our DFT code", "known_error": "In our tests on 61 crystals, our DFT code and VASP agreed within 0.05 eV on a centre and 1 point on a share nine times in ten, but another choice of orbitals often changes a share by 10 to 60% of itself, and typically moves a centre by 0.1 eV, or by 0.3 for an early metal's d and 0.7 for a metal's p."}, "notes": ["Our DFT code projects the states on free atoms' orbitals, made orthogonal by Löwdin's method, and our own script averages over energy, so counts and shares are approximate.", "A shell's centre is the mean energy of the middle 80% of its filled states, over all its element's atoms, and its marks are the means around their 10% and 90% points. Its count includes its share of the bonds, so a formally empty shell has one too.", "Energies are from the Fermi level, and states are counted down to −12 eV, or −17 for V 3d. A shell may have gaps between its marks, so its centre is a mean and needn't be a level. Weight in a distant band can pull a mark far out, and the centre too.", "Densities of states are of both spins, and are converged to about 5%, except beside narrow peaks and in dips. Those at the Fermi level are averaged over about 0.1 eV, so beside a steep edge they take in its tail.", "The rest of the states lies in shells that aren't named, such as most elements' outer s, or in no orbital, as between the atoms. Most metals' empty p shells aren't projected on, so their neighbours' counts and shares take in part of that weight.", "These states are calculated without spin–orbit coupling, which would split Pt 5d.", "The remaining notes are on the crystal's structure and ground state.", "r²SCAN can give a metal moments that are too large, or that the real one lacks, and can choose the wrong order."], "structure": {"cell": {"a": 3.834, "b": 3.875, "c": 7.593}, "sites": [["V", "2q", 0, 0, 0.2451], ["Rh", "1b", 0.5, 0, 0], ["Rh", "1d", 0.5, 0, 0.5], ["Rh", "1e", 0, 0.5, 0], ["Pt", "1g", 0, 0.5, 0.5], ["Pt", "2t", 0.5, 0.5, 0.2477]], "relaxed_in": "r²SCAN", "starting_structure": "a calculated one from the Alexandria database"}, "values": {"filled_shells": {"V 3d": {"electrons_per_atom": 3.7, "centre_eV": -2.37, "lower_mark_eV": -5.5, "upper_mark_eV": -0.3}, "Rh 4d": {"electrons_per_atom": 8.2, "centre_eV": -3.12, "lower_mark_eV": -5.7, "upper_mark_eV": -1.0}, "Pt 5d": {"electrons_per_atom": 8.8, "centre_eV": -4.16, "lower_mark_eV": -6.2, "upper_mark_eV": -1.5}}, "states_at_the_fermi_level_per_eV_per_atom": 0.96, "mean_states_per_eV_per_atom_in_ranges_from_the_fermi_level": {"−1.5 to 0 eV": 0.88, "−0.3 to 0 eV": 0.88, "0 to 0.3 eV": 1.0, "0 to 1.5 eV": 1.13}, "shares_at_the_fermi_level_percent": {"V 3d": 36, "Rh 4d": 36, "Pt 5d": 24, "the rest": 4}, "states_at_the_fermi_level_per_eV_per_atom_of_its_element": {"V 3d": 1.39, "Rh 4d": 0.92, "Pt 5d": 0.62}}, "ground_state": {"method": "r²SCAN", "program": "our DFT code", "energy_above_hull_meV_per_atom": 0, "magnetic_order": "ferromagnetic"}, "notes_on_the_results": {"notes": ["Within 1.5 eV of the Fermi level the density of states, per eV and atom and averaged over about 0.1 eV, is highest (1.60) at +1.15 eV. Within 1.5 eV of the Fermi level it is lowest (0.62) at −0.55 eV."]}, "run_times": {"this_property": ["Our DFT code, r²SCAN single point with density of states (8 atoms, 405 k-points, 2,601-point k-mesh for the density of states, spin-polarised): 51 s on 16 vCPUs (AMD EPYC)."]}}